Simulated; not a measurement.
{"formula": "CaMgNi10", "space_group": "Pmmm", "property": "magnetic ground state among collinear orders", "method": {"name": "r²SCAN", "program": "dft", "known_error": "On metals of V to Ni other than oxides and halides in our tests, it told rightly whether a magnet has a net moment or is an antiferromagnet in 82 of 96, made strong magnets' net moments 14% too large on average, and gave moments to 13 of 22 that have no magnetic order. Its competing phases and elements may have used any of our builds. Put on one zero, their energies agreed within 0.13 meV per atom in nine of ten, but about one magnetic run in fifty ended in another state."}, "notes": ["The moments are spins alone, and a site's is that within a sphere whose radius is about 0.4 of its atom's shortest bond.", "A label such as Ni1 counts that element's sites, in the structure's order.", "Moments that are too large can reverse the polarisation's sign, as they do in iron.", "In our tests r²SCAN made most magnetic metals' net moments too large, a few by over half. A weak moment can be several times too large, and even a large one may not be real."], "caution": "Some of these results are doubtful; see the notes after them.", "structure": {"cell": {"a": 3.918, "b": 4.77, "c": 8.289}, "sites": [["Ca", "1a", 0, 0, 0], ["Mg", "1g", 0, 0.5, 0.5], ["Ni", "1d", 0.5, 0, 0.5], ["Ni", "1f", 0.5, 0.5, 0], ["Ni", "2q", 0, 0, 0.3419], ["Ni", "2r", 0, 0.5, 0.1788], ["Ni", "4v", 0.5, 0.2532, 0.2558]], "relaxed_in": "r²SCAN", "starting_structure": "a calculated one from the Alexandria database"}, "values": {"magnetic_order": "ferromagnetic", "kind_of_order_is_decided_in_this_method": true, "net_moment_μB_per_formula_unit": 5.23, "magnetisation_T": 0.39, "site_moments_μB": {"Ca": -0.05, "Ni1": 0.62, "Ni2": 0.66, "Ni3": 0.55, "Ni4": 0.55, "Ni5": 0.63}, "spin_polarisation_at_fermi_level_percent": -66, "list_of_orders": [{"order": "parallel spins", "energy_meV_per_magnetic_atom": 0}, {"order": "spins opposed in all of the Ni1–Ni1 pairs at 3.91 Å (0.5 μB on only 3/5 of the Ni)", "energy_meV_per_magnetic_atom": 33}, {"order": "spins opposed in all of the Ni3–Ni4 pairs at 2.74 Å and none of the Ni1–Ni1 pairs at 3.91 Å (0.2 to 0.6 μB on only 3/5 of the Ni)", "energy_meV_per_magnetic_atom": 40}]}, "ground_state": {"method": "r²SCAN", "program": "dft", "energy_above_hull_meV_per_atom": 58}, "notes_on_the_results": {"notes": ["By their coarse meshes of k-points, the list's energies can be several meV off.", "The polarisation is averaged over about 0.1 eV, and is negative since it favours the minority spin.", "This is the lowest state found from 34 collinear starts. The list's distances and energies, per Ni, are from rougher runs with fewer k-points, on the structure relaxed from parallel spins. With the full k-points, and relaxed only where that promised a gain, the best other state lies 35 meV per Ni higher. The list leaves out the state without moments, which lies at +42."]}}